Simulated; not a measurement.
{"formula": "Sr3Pd4Bi2", "space_group": "C2/m", "property": "band gap", "method": {"name": "HSE06, without phonons or spin–orbit coupling, but for the values that name the coupling", "program": "dft", "known_error": "In our tests HSE06 closed several narrow gaps, of up to 0.3 eV, and an optical one of 0.75 eV. A zero can also be false where the real crystal has a lower symmetry."}, "values": {"band_gap_eV": 0.0, "band_gap_with_spin_orbit_eV": 0.0}, "structure": {"cell": {"a": 10.851, "b": 4.71, "c": 9.059, "beta": 96.72}, "sites": [["Sr", "2a", 0, 0, 0], ["Sr", "4i", 0.3705, 0, 0.6158], ["Pd", "4i", 0.0795, 0, 0.6273], ["Pd", "4i", 0.2592, 0, 0.9137], ["Bi", "4i", 0.33, 0, 0.2194]], "relaxed_in": "r²SCAN+rVV10", "starting_structure": "a calculated one from the Alexandria database"}, "ground_state": {"method": "r²SCAN+rVV10", "program": "dft", "energy_above_hull_meV_per_atom": 60, "band_gap_eV": 0.0, "band_gap_with_spin_orbit_eV": 0.0, "magnetic_order": "none"}, "notes_on_the_results": {"notes": ["When HSE06 is made self-consistent with spin–orbit coupling, there is still no gap."]}, "run_times": {"this_property": ["HSE06 single point with band energies (9 atoms, 81 k-points, bands at 13 k-points): 30 s on 16 vCPUs (AMD EPYC).", "r²SCAN+SOC single point with band energies (9 atoms, 120 k-points, with a search for the band edges over many further k-points): 33 s on 16 vCPUs (AMD EPYC).", "HSE06+SOC single point with band energies (9 atoms, 81 k-points, bands at 2 k-points): 2.9 min on 32 vCPUs (AMD EPYC).", "r²SCAN single point (9 atoms, 50 k-points): 8 s on 4 vCPUs (AMD EPYC).", "r²SCAN single point (9 atoms, 432 k-points): 14 s on 16 vCPUs (AMD EPYC).", "r²SCAN single point with band energies (9 atoms, 200 k-points, bands at 264 k-points): 17 s on 16 vCPUs (AMD EPYC).", "Together these used 1.9 vCPU-hours."]}}